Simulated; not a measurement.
{"formula": "Ca3Rh2Sb3", "space_group": "Cmcm", "property": "orbital make-up of the electronic states", "method": {"name": "r²SCAN, with Löwdin's projections of the states", "program": "our DFT code", "known_error": "In our tests on 61 crystals, our DFT code and VASP agreed within 0.05 eV on a centre and 1 point on a share nine times in ten, but another choice of orbitals often changes a share by 10 to 60% of itself, and typically moves a centre by 0.1 eV, or by 0.3 for an early metal's d and 0.7 for a metal's p."}, "notes": ["Our DFT code projects the states on free atoms' orbitals, made orthogonal by Löwdin's method, and our own script averages over energy, so counts and shares are approximate.", "A shell's centre is the mean energy of the middle 80% of its filled states, over all its element's atoms, and its marks are the means around their 10% and 90% points. Its count includes its share of the bonds, so a formally empty shell has one too.", "Energies are from the Fermi level, and states are counted down to −12 eV, or −17 for Sb 5s and Sb 5p. A shell may have gaps between its marks, so its centre is a mean and needn't be a level. Weight in a distant band can pull a mark far out, and the centre too.", "Densities of states are of both spins, and are converged to about 5%, except beside narrow peaks and in dips. Those at the Fermi level are averaged over about 0.1 eV, so beside a steep edge they take in its tail.", "The rest of the states lies in shells that aren't named, such as most elements' outer s, or in no orbital, as between the atoms. Most metals' empty p shells aren't projected on, so their neighbours' counts and shares take in part of that weight.", "The empty d shell of Ca is projected on for the shares, and not for the counts.", "The d shell of Ca is wide enough to take in part of the neighbours' states, so its weight at the Fermi level can be too high.", "These states are calculated without spin–orbit coupling, which would split Sb 5p."], "structure": {"cell": {"a": 4.577, "b": 11.068, "c": 15.054}, "sites": [["Ca", "4c", 0, 0.1418, 0.25], ["Ca", "8f", 0, 0.4207, 0.1106], ["Rh", "8f", 0, 0.2922, 0.5991], ["Sb", "4c", 0, 0.8409, 0.25], ["Sb", "8f", 0, 0.1322, 0.0371]], "relaxed_in": "r²SCAN", "starting_structure": "a calculated one from the Open Quantum Materials Database"}, "values": {"filled_shells": {"Rh 4d": {"electrons_per_atom": 8.7, "centre_eV": -2.28, "lower_mark_eV": -4.0, "upper_mark_eV": -0.9}, "Sb 5s": {"electrons_per_atom": 1.7, "centre_eV": -9.77, "lower_mark_eV": -10.9, "upper_mark_eV": -6.2}, "Sb 5p": {"electrons_per_atom": 4.0, "centre_eV": -3.09, "lower_mark_eV": -4.9, "upper_mark_eV": -0.7}}, "states_at_the_fermi_level_per_eV_per_atom": 0.44, "mean_states_per_eV_per_atom_in_ranges_from_the_fermi_level": {"−1.5 to 0 eV": 0.69, "−0.3 to 0 eV": 0.46, "0 to 0.3 eV": 0.45, "0 to 1.5 eV": 0.36}, "shares_at_the_fermi_level_percent": {"Rh 4d": 36, "Sb 5p": 31, "Ca 3d": 23, "Sb 5s": 2, "the rest": 8}, "states_at_the_fermi_level_per_eV_per_atom_of_its_element": {"Ca 3d": 0.27, "Rh 4d": 0.64, "Sb 5s": 0.024, "Sb 5p": 0.37}}, "ground_state": {"method": "r²SCAN", "program": "our DFT code", "energy_above_hull_meV_per_atom": 33, "magnetic_order": "none"}, "notes_on_the_results": {"notes": ["Within 1.5 eV of the Fermi level the density of states, per eV and atom and averaged over about 0.1 eV, is highest (1.11) at −1.30 eV. Within 1.5 eV of the Fermi level it is lowest (0.27) at +0.60 eV."]}, "run_times": {"this_property": ["Our DFT code, r²SCAN single point with density of states, 2 runs (16 atoms, 243 k-points, 1,280-point k-mesh for the density of states): 74 to 77 s each on 16 vCPUs (AMD EPYC).", "Of these, the runs added for the analysis of the shells (methods run: r²SCAN) used 20 vCPU-minutes.", "Of these, the runs added for the analysis of the Fermi level (methods run: r²SCAN) used 21 vCPU-minutes.", "A calculation may also rest on runs that weren't added for it."]}}